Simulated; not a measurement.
{"formula": "SrVO3", "space_group": "P-1", "property": "electric field gradients and quadrupole couplings", "method": {"name": "r²SCAN+U (U = 1 eV on V)", "program": "dft", "known_error": "In our tests on 74 crystals, none a known magnet or with a U, 83 quadrupole couplings lay typically 10% from the measured ones, but small ones can be far off, and in four salts with nearly degenerate d orbitals Fe's Mössbauer splittings were mostly 1.6 to 3 times too large."}, "notes": ["The gradients are for atoms at rest. Vzz is the tensor's principal value of largest size. A coupling is the size of eQVzz/h, for the isotope's tabulated quadrupole moment Q (Stone, IAEA, INDC(NDS)-0833, 2021). A site's number counts its element's sites in the structure's order.", "The gradients are those of the magnetic state, whose order, uneven filling of the orbitals or slight distortion can give a site a gradient or an asymmetry that the structure's symmetry forbids. Where it makes a site's atoms differ, the largest is given. An NQR line leaves out the hyperfine field of that order, which would split it.", "The remaining notes are on the crystal's structure and ground state.", "r²SCAN+U can choose the wrong magnetic order, or give one to a crystal that really has none.", "A U can give moments to a compound with one d electron that really has none, as it does the metal SrVO₃, and VO₂, whose ions really pair."], "caution": "The crystal's structure or ground state is in some doubt; see the notes after the results.", "structure": {"cell": {"a": 5.158, "b": 5.398, "c": 5.732, "alpha": 112.85, "beta": 99.1, "gamma": 91.74}, "sites": [["Sr", "2i", 0.2283, 0.331, 0.1823], ["V", "2i", 0.2568, 0.9654, 0.5841], ["O", "2i", 0.0071, 0.7716, 0.2935], ["O", "2i", 0.2575, 0.8563, 0.8266], ["O", "2i", 0.4653, 0.2469, 0.5717]], "relaxed_in": "r²SCAN+U (U = 1 eV on V)", "starting_structure": "a calculated one from the Alexandria database"}, "values": {"sites": {"Sr": {"Vzz_1e21_V_per_m2": 8.35, "asymmetry": 0.38, "isotope": "87Sr", "quadrupole_coupling_size_MHz": 61.6, "highest_NQR_line_MHz": 10.1}, "V": {"Vzz_1e21_V_per_m2": 5.0, "asymmetry": 0.34, "Vzz_axis": "towards a neighbouring O", "isotope": "51V", "quadrupole_coupling_size_MHz": 6.29, "highest_NQR_line_MHz": 1.33}, "O1": {"Vzz_1e21_V_per_m2": 2.14, "asymmetry": 0.3, "isotope": "17O", "quadrupole_coupling_size_MHz": 1.33, "highest_NQR_line_MHz": 0.391}, "O2": {"Vzz_1e21_V_per_m2": -0.92, "asymmetry": 0.22, "isotope": "17O", "quadrupole_coupling_size_MHz": 0.568, "highest_NQR_line_MHz": 0.169}, "O3": {"Vzz_1e21_V_per_m2": 1.92, "asymmetry": 0.2, "isotope": "17O", "quadrupole_coupling_size_MHz": 1.19, "highest_NQR_line_MHz": 0.355}}}, "ground_state": {"method": "r²SCAN+U", "program": "dft", "energy_above_hull_meV_per_atom": 80, "magnetic_order": "antiferromagnetic"}, "notes_on_the_results": {"notes": ["By Löwdin's projections, V's d orbitals hold 3.30 electrons, and dxy + dx²−y² − (dxz + dyz)/2 − dz² is +0.41, with z along the axis of Vzz. These counts move charge from anions to cations, so they compare only between sites with like neighbours, and to about 0.03 electron. A positive imbalance makes Vzz more positive, but uneven p orbitals, which aren't counted, often outweigh it.", "The remaining notes are on the crystal's structure and ground state.", "The crystal lies 80 meV per atom above another structure of this formula, one built by analogy with a form of CaVO₃, in space group Cmmm.", "Another structure of this formula, a measured one (COD 1512117) in space group Pm-3m, lies 68 meV per atom below the crystal.", "Against the structure on which the magnetic orders were first compared, the lowest one's relaxation strains the crystal by up to 1.4% and shifts atoms by up to 0.05 Å.", "The electrons with a U may settle in several states, and this is the lowest that a search found in this cell."]}, "run_times": {"this_property": ["r²SCAN+U single point with electric field gradients (20 atoms, 144 k-points, spin-polarised): 38 s on 16 vCPUs (Intel Xeon).", "r²SCAN+U single point (20 atoms, 144 k-points, spin-polarised): 43 s on 16 vCPUs (Intel Xeon).", "Together these used 22 vCPU-minutes."]}}